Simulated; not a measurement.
{"formula": "KGaTe2", "space_group": "C2/c", "property": "electric field gradients and quadrupole couplings", "method": {"name": "r²SCAN+rVV10", "program": "dft", "known_error": "In our tests on 74 crystals, 83 quadrupole couplings of various elements lay typically 10% from the measured ones, and within 25% four times in five, though small ones can be far off."}, "notes": ["The gradients are for atoms at rest. Vzz is the tensor's principal value of largest size. A coupling is the size of eQVzz/h, for the isotope's tabulated quadrupole moment Q (Stone, IAEA, INDC(NDS)-0833, 2021). A site's number counts its element's sites in the structure's order.", "Spin–orbit coupling is left out, which can move the gradients at and beside Te. In our tests it moved some heavy elements' by next to nothing, and Bi's in Bi₂Se₃ by over half.", "The remaining notes are on the crystal's structure and ground state.", "A real form can lie above another if it is made at high pressure or temperature. DFT can also misrank two forms, as r²SCAN puts rutile above anatase, and hcp Co above bcc.", "The gap in r²SCAN+rVV10 is typically 20 to 30% too narrow, by our tests.", "With spin–orbit coupling a gap in r²SCAN+rVV10 is usually too narrow, so it needn't be nearer the real one than the gap without."], "caution": "The crystal's structure or ground state is in some doubt; see the notes after the results.", "structure": {"cell": {"a": 11.776, "b": 11.778, "c": 16.409, "beta": 99.72}, "sites": [["K", "8f", 0.0287, 0.1805, 0.3914], ["K", "8f", 0.2215, 0.4301, 0.1182], ["Ga", "8f", 0.1015, 0.1911, 0.66], ["Ga", "8f", 0.1459, 0.4392, 0.8365], ["Te", "4e", 0, 0.4221, 0.25], ["Te", "4e", 0, 0.9457, 0.25], ["Te", "8f", 0.0492, 0.3142, 0.9377], ["Te", "8f", 0.2038, 0.0617, 0.5634], ["Te", "8f", 0.2391, 0.1836, 0.2539]], "relaxed_in": "r²SCAN+rVV10", "starting_structure": "a calculated one from the Materials Project"}, "values": {"sites": {"K1": {"Vzz_1e21_V_per_m2": -0.39, "asymmetry": 0.15, "isotope": "39K", "quadrupole_coupling_size_MHz": 0.562, "highest_NQR_line_MHz": 0.282}, "K2": {"Vzz_1e21_V_per_m2": -0.178, "asymmetry": 0.58, "isotope": "39K", "quadrupole_coupling_size_MHz": 0.26, "highest_NQR_line_MHz": 0.137}, "Ga1": {"Vzz_1e21_V_per_m2": 1.18, "asymmetry": 0.48, "Vzz_axis": "towards a neighbouring Te", "isotope": "69Ga", "quadrupole_coupling_size_MHz": 4.87, "highest_NQR_line_MHz": 2.53}, "Ga2": {"Vzz_1e21_V_per_m2": 1.51, "asymmetry": 0.39, "Vzz_axis": "at 80° to its shortest bond (to Te)", "isotope": "69Ga", "quadrupole_coupling_size_MHz": 6.26, "highest_NQR_line_MHz": 3.21}, "Te1": {"Vzz_1e21_V_per_m2": -39.6, "asymmetry": 0.45}, "Te2": {"Vzz_1e21_V_per_m2": -38.4, "asymmetry": 0.47}, "Te3": {"Vzz_1e21_V_per_m2": -42.7, "asymmetry": 0.47}, "Te4": {"Vzz_1e21_V_per_m2": -38.6, "asymmetry": 0.63}, "Te5": {"Vzz_1e21_V_per_m2": -39.0, "asymmetry": 0.46}}}, "ground_state": {"method": "r²SCAN+rVV10", "program": "dft", "energy_above_hull_meV_per_atom": 15, "magnetic_order": "none"}, "notes_on_the_results": {"notes": ["By Löwdin's projections, Ga1's p orbital along the axis of Vzz holds 0.62 electrons, and the two across it 0.66 each on average; Ga2's p orbital along the axis of Vzz holds 0.61 electrons, and the two across it 0.66 each on average. These counts move charge from anions to cations, so they compare only between sites with like neighbours, and to about 0.03 electron. In our tests an imbalance of under 0.2 electron followed the gradient poorly.", "The remaining notes are on the crystal's structure and ground state.", "The crystal lies 15 meV per atom above another structure of this formula, one built by analogy with a form of KAlTe₂, in space group I4/mcm.", "The ground state's band edges weren't searched for again with spin–orbit coupling, so its gap with that may be too wide."]}, "run_times": {"this_property": ["r²SCAN+rVV10 single point with electric field gradients (32 atoms, 48 k-points): 39 s on 16 vCPUs (AMD EPYC).", "r²SCAN+rVV10 single point (32 atoms, 48 k-points): 83 s on 16 vCPUs (AMD EPYC).", "Together these used 33 vCPU-minutes."]}}